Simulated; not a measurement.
{"film": "amorphous In–Zn oxide (In:Zn = 2:1)", "defect": "one added H", "method": "Plane-wave PAW DFT in VASP 6.6.1, with the potentials In_d, Ga_d_GW, Zn, O and H, at 450 eV, in a periodic amorphous cell of about 72 metal atoms, made self-consistent at the one k-point (¼, ¼, ¼). Each run begins with a rough one in PBEsol, which in a charged cell gives a BRMIX warning, as it starts from neutral atoms. Every run is a single point at a structure that r²SCAN relaxed in our DFT code, in a cell that a learned potential had quenched. A defect's structure is a minimum from a search about one site. It needn't be the lowest there, nor its charge the stable one. The cell has one defect for about 100 O, and a uniform background cancels any charge. Its O are matched to the perfect film's by the least movement, which also names any vacant site, and a distance from the defect is from the nearest of that site and its H. r²SCAN and LAK are meta-GGAs, and HSE06 is a screened hybrid. A quadrupole coupling, as NMR sees it, is C_Q = eQV_zz/h, where V_zz is the largest principal value in size of the electric field gradient at the nucleus, with the atoms at rest and no spin. η is that tensor's asymmetry, from 0 to 1, and near 1 the sign of C_Q means little. Q is 2.85783 for ²H, −25.58 for ¹⁷O, 772 for ¹¹⁵In, 107 for ⁷¹Ga and 122 for ⁶⁷Zn, in mb (Pyykkö, Mol. Phys. 116, 1328, 2018), the last good to 8%. The cores are frozen, so their polarisation is left out. The atoms described are any H, any hydroxyl's O, the nearest metal to any H on metal and, where electrons are trapped, the nearby metal or pair of metals whose spheres gain most s electrons in r²SCAN. Beside an H, those must also match the metals that hold the electrons in our DFT code. If that leaves no O or no metal, the most changed one is added, which is that within 4 Å whose 1s level the defect moves most, up or down. In, Ga and Zn count as bonded to O within 2.65, 2.35 and 2.5 Å, and to H within 2.45, 2.2 and 2.25, and H to O within 1.3.", "film's_making": "The film is modelled by 8 cubic, periodic and stoichiometric cells of 168 atoms, with no surface and no hydrogen of their own. A learned potential cooled each from a melt, at 30 K/ps from 1,900 to 700 K, at no pressure. Most compositions were cooled more slowly, but those like this one then tend to crystallise. r²SCAN relaxed the cells to zero pressure, though a cube keeps a shear stress of about 1 GPa, and aged them: it put a vacancy (neutral, and +2) or a proton at each O, or a hydride beside each metal atom, relaxed, undid that and relaxed again, and kept any form that was over 0.04 eV lower with no O–O or metal–metal bond. A wider search can still find lower ones. A sputtered or ALD film isn't made so, and its structure may differ.", "known_errors": "Against PySCF's r²SCAN with all electrons in 11 small molecules, the gradients at In, Ga and Zn were on average 10 to 12% too small with the usual potentials, and 2 to 4% with semicore ones, which free the next s and p shells. With either they were about 4% too small at O, and 3% too large at H. In four cells of amorphous InGaZnO₄, semicore potentials raised In's by 10%, Ga's by 9% and Zn's by 4%. No value here is corrected for that. In five defects' cells with the usual potentials, a cutoff of 600 eV or four k-points moved an element's in r²SCAN by under 1% on average. No larger cell was tried, and no second code has repeated a film.", "lab_check": "Against seven measured couplings of Zn, Ga and O in crystalline oxides and hydroxides, r²SCAN's median miss was 20%, which misses our bar of 15%, LAK's 20% and HSE06's 18%. r²SCAN's were 20 to 26% too small at three Ga, 43% at the one Zn, and up to 17% too large at three O. With semicore potentials, which we tried afterwards, its median miss was 18%. We found none at In or H, or in a film.", "series": "Quadrupole couplings: added H atoms in amorphous In–Zn oxide (In:Zn = 2:1)", "cell": {"name": "cell 1, site 95", "atoms_with_no_defect": "In48 Zn24 O96", "side_Å": 13.05, "film's_density_g/cm³": 6.48}, "charge": "−1", "hydrogen_is": "H on metal", "atoms_within_4_Å_of_the_defect_or_described_below,_by_their_numbers_in_this_cell,_xyz_in_Å": "H 168: 0.00 0.00 0.00; In 38: 1.33 1.15 -0.46; In 41: 0.93 -1.74 0.72; O 95: -1.18 -1.98 0.74; O 147: 0.65 2.16 1.38; O 140: 0.38 0.66 -2.56; O 132: 2.67 -0.20 0.46; In 25: -2.64 -0.59 0.44; O 100: 1.60 -2.11 -1.33; O 148: -2.58 1.49 0.43; Zn 59: -1.01 2.80 0.73; O 146: 0.75 -1.13 2.83; O 164: -2.77 -0.64 -1.67; Zn 53: -1.50 0.29 -3.03; In 31: 0.48 0.96 3.27; In 43: 0.94 -1.47 -3.35; O 162: 2.44 2.47 -1.55", "about_this_form": ["This form came from a search for H on metal, which usually isn't the lowest at this charge: in r²SCAN a hydroxyl beside a metal–metal bond is often lower."], "nuclei": [{"nucleus": "²H of atom 168", "is": "an H on metal", "neighbours_(and_how_many_O_each_metal_has)": "In at 1.82 Å (4 O), In at 2.10 Å (6 O); nearest O at 2.42 and 2.65 Å", "C_Q_MHz": {"r²SCAN": 0.041, "LAK": 0.042, "HSE06": 0.041}, "η": {"r²SCAN": 0.64, "LAK": 0.65, "HSE06": 0.66}}, {"nucleus": "¹⁷O of atom 132", "is": "the most changed O within 4 Å", "neighbours_(and_how_many_O_each_metal_has)": "In at 2.11 Å (4 O), In at 2.16 Å (6 O), In at 2.17 Å (5 O), In at 2.33 Å (6 O)", "from_the_defect_Å": 2.71, "in_the_perfect_film": "In at 2.06 Å (4 O), In at 2.21 Å (6 O), In at 2.23 Å (6 O), In at 2.23 Å (5 O)", "moved_from_there_Å": 0.11, "in_the_perfect_film_in_r²SCAN": {"C_Q_MHz": -2.33, "η": 0.29}, "C_Q_MHz": {"r²SCAN": 2.15, "LAK": 2.01, "HSE06": 2.27}, "η": {"r²SCAN": 0.44, "LAK": 0.43, "HSE06": 0.47}}, {"nucleus": "¹¹⁵In of atom 38", "is": "the nearest metal to an H on metal", "neighbours": "O at 2.04, 2.11, 2.21 and 2.36 Å; H at 1.82 Å; nearest metal Zn at 3.10 Å", "from_the_defect_Å": 1.82, "in_the_perfect_film": "O at 2.03, 2.04, 2.06 and 2.18 Å; nearest metal In at 3.16 Å", "moved_from_there_Å": 0.18, "in_the_perfect_film_in_r²SCAN": {"C_Q_MHz": -286, "η": 0.76}, "C_Q_MHz": {"r²SCAN": -374, "LAK": -375, "HSE06": -397}, "η": {"r²SCAN": 0.31, "LAK": 0.31, "HSE06": 0.3}}], "other_atoms_within_4_Å": {"columns": "the atom (and its neighbours), its distance from the defect in Å, C_Q in MHz in the perfect film in r²SCAN, the same here in r²SCAN, LAK and HSE06, and η here in r²SCAN", "rows": ["In 41 (6 O and 1 H, was 6 O) 2.10 191 163 161 171 0.88", "O 95 (In3) 2.42 5.53 4.54 4.15 4.87 0.90", "O 147 (In2Zn2, was In2Zn) 2.65 5.00 -2.57 -2.48 -2.72 0.90", "O 140 (In3Zn) 2.67 2.71 2.90 2.75 3.05 0.88", "In 25 (4 O) 2.74 191 -195 -194 -207 0.94", "O 100 (In4) 2.97 -1.93 -1.84 -1.76 -1.96 0.79", "O 148 (In3Zn) 3.01 3.14 -2.47 -2.30 -2.62 0.86", "Zn 59 (4 O) 3.06 20.6 20.1 20.5 20.7 0.78", "O 146 (In4) 3.14 -1.83 -1.75 -1.62 -1.88 0.37", "O 164 (In3Zn) 3.30 -1.42 -1.38 -1.20 -1.53 0.61", "Zn 53 (4 O) 3.39 19.8 21.6 22.0 22.1 0.68", "In 31 (5 O) 3.44 232 159 158 168 0.78", "In 43 (6 O) 3.77 -259 -221 -218 -235 0.77", "O 162 (In3Zn) 3.80 3.43 -3.88 -3.67 -4.09 0.85"]}, "run_times": ["r²SCAN ground state, with core levels and field gradients, in VASP, 2 runs (168 to 169 atoms): 677 to 802 s each on 16 vCPUs (AMD EPYC).", "LAK ground state, with core levels and field gradients, in VASP (169 atoms): 978 s on 16 vCPUs (AMD EPYC).", "HSE06 ground state, with core levels and field gradients, in VASP (169 atoms): 3,200 s on 16 vCPUs (AMD EPYC)."]}